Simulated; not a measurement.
{"formula": "C7H11Cl4N2Sb", "space_group": "C2/c", "property": "Bader charges", "method": {"name": "r²SCAN+rVV10, with Bader's analysis of the density", "program": "our DFT code", "known_error": "In our tests on over 100 crystals, our DFT code's and VASP's mean charges of an element differed by 0.01 e in the median, and by about 0.3 e at most, in perchlorates, where our DFT code's match a calculation with all the electrons."}, "notes": ["Sites are numbered by element in the order of the structure's list, and are given only where an element's atoms differ by 0.05 e or more.", "A Bader charge is not an oxidation state: in a salt it's usually smaller, and in an alloy it also counts how the atoms share the space.", "Our own script averages the atoms' charges, and gives any maximum of the density on a bond between two like atoms of a non-metal or metalloid to those atoms.", "The values leave out spin–orbit coupling.", "The remaining notes are on the crystal's structure and ground state.", "The gap in r²SCAN+rVV10 is typically 20 to 30% too narrow, by our tests."], "values": {"mean_charges_e": {"N": -1.32, "H": 0.12, "Sb": 1.69, "C": 0.31, "Cl": -0.63}, "charges_of_unlike_sites_e": {"N1": -1.37, "N2": -1.28, "H1": 0.49, "H2": 0.08, "H3": 0.04, "H4": 0.15, "H5": 0.11, "H6": 0.05, "C1": 0.55, "C2": 0.45, "C3": 0.02, "C4": 0.32}, "mean_basin_volumes_Å3": {"N": 12.2, "H": 5.7, "Sb": 19.6, "C": 9.6, "Cl": 32.9}}, "structure": {"cell": {"a": 13.503, "b": 14.91, "c": 7.279, "beta": 123.43}, "sites": [["N", "4e", 0, 0.1267, 0.25], ["N", "4e", 0, 0.8514, 0.25], ["H", "4e", 0, 0.1951, 0.25], ["H", "8f", 0.0887, 0.2691, 0.7993], ["H", "8f", 0.1246, 0.1855, 0.6732], ["H", "8f", 0.1702, 0.1231, 0.3162], ["H", "8f", 0.1788, 0.0414, 0.8185], ["H", "8f", 0.1823, 0.1786, 0.9582], ["Sb", "4e", 0, 0.4315, 0.25], ["C", "4e", 0, 0.9412, 0.25], ["C", "8f", 0.0967, 0.0824, 0.2873], ["C", "8f", 0.0996, 0.009, 0.7884], ["C", "8f", 0.1048, 0.198, 0.7978], ["Cl", "8f", 0.1275, 0.3156, 0.2415], ["Cl", "8f", 0.1407, 0.4317, 0.6867]], "relaxed_in": "r²SCAN+rVV10", "starting_structure": "a measured one from the Crystallography Open Database"}, "ground_state": {"method": "r²SCAN+rVV10", "program": "our DFT code", "energy_above_hull_meV_per_atom": 148, "magnetic_order": "none"}, "notes_on_the_results": {"notes": ["The remaining notes are on the crystal's structure and ground state.", "Its volume ends 6% smaller than in the measured structure from which it began. The calculation leaves out thermal and zero-point expansion."]}, "run_times": {"this_property": ["Our DFT code, r²SCAN+rVV10 single point with Bader charges (50 atoms, 75 k-points): 30 s on 16 vCPUs (AMD EPYC)."]}}